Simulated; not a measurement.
{"material": "amorphous Zr₅₀Ti₃₀Bi₂₀ oxide", "nominal_atomic_percent": {"Bi": 6.9, "O": 65.52, "Ti": 10.34, "Zr": 17.24}, "how_its_cells_were_made": "The learned potential PET-MAD-S 1.6 cooled 6 melts of about 98 atoms (starting temperature 3500 to 4300 K) at 78 to 95 K/ps, with its pressure corrected to DFT's, to 45% of their starting temperature, and then to 300 K in a few ps. VASP, in r²SCAN+rVV10 without spin, then relaxed each glass's atoms and volume at 0 K. Springs kept the hot anions from pairing. So fast a quench leaves more disorder than a real glass has, and the composition may really crystallise or unmix.", "cell": "Number 5 of 6. One cell's values scatter about the glass's.", "atoms_in_the_cell": {"Bi": 6, "O": 63, "Ti": 10, "Zr": 17}, "structure": {"method": "A learned potential's quench, last relaxed in r²SCAN+rVV10 by our DFT code.", "cubic_cell_side_angstrom": 10.768, "positions_angstrom": {"Bi": [[0.79, 9.85, 1.91], [4.96, 4.63, 5.8], [0.61, 5.71, 2.59], [1.94, 4.01, 8.38], [8.84, 1.27, 7.43], [7.46, 6.58, 2.87]], "O": [[4.55, 8.64, 4.68], [5.68, 2.49, 5.97], [3.43, 7.83, 0.59], [0.27, 2.55, 6.66], [8.05, 4.66, 2.27], [4.38, 10.71, 8.94], [0.19, 3.53, 1.55], [7.4, 8.92, 4.06], [2.01, 9.32, 5.94], [1.96, 7.36, 3.6], [6.37, 1.19, 1.04], [2.56, 1.34, 7.64], [8.47, 9.13, 8.19], [6.32, 4.74, 7.98], [3.52, 2.27, 2.46], [5.43, 8.44, 8.79], [3.05, 3.66, 10.14], [8.89, 2.11, 0.99], [9.95, 5.15, 7.47], [2.3, 6.03, 8.84], [7.11, 3.91, 10.32], [9.96, 8.98, 6.01], [3.21, 0.88, 0.21], [0.19, 6.63, 5.71], [2.52, 1.24, 4.9], [2.64, 8.92, 8.54], [10.35, 0.87, 4.77], [8.13, 6.57, 9.0], [0.99, 9.67, 10.35], [4.71, 6.13, 2.91], [7.25, 7.05, 0.78], [5.1, 4.02, 1.08], [0.96, 1.2, 2.21], [8.38, 3.26, 6.52], [5.46, 8.76, 1.96], [2.51, 4.61, 1.87], [9.22, 9.01, 0.22], [6.75, 0.77, 7.95], [4.46, 6.84, 6.79], [5.34, 0.52, 3.83], [9.44, 6.9, 2.17], [5.25, 6.26, 9.78], [0.85, 2.15, 10.15], [9.2, 2.72, 8.96], [0.38, 10.68, 8.07], [6.28, 8.91, 6.69], [10.27, 3.77, 4.22], [9.7, 4.84, 10.29], [2.87, 9.97, 2.77], [10.55, 7.73, 9.04], [3.36, 4.27, 4.52], [3.95, 3.73, 7.56], [6.49, 9.93, 10.38], [9.01, 0.36, 9.73], [4.59, 10.67, 6.32], [5.76, 3.36, 3.47], [7.48, 0.39, 5.31], [7.78, 6.66, 6.41], [9.25, 10.72, 2.44], [5.22, 2.19, 9.45], [7.97, 2.14, 3.35], [0.65, 6.78, 0.65], [10.7, 8.95, 3.68]], "Ti": [[10.05, 3.04, 10.61], [0.9, 8.12, 5.01], [10.02, 3.9, 6.04], [3.48, 0.78, 3.48], [10.08, 9.62, 9.35], [5.02, 0.77, 10.52], [4.09, 4.38, 2.82], [6.5, 1.89, 4.41], [6.04, 9.73, 4.98], [6.77, 9.78, 8.39]], "Zr": [[6.25, 6.81, 7.78], [6.95, 3.25, 1.58], [1.9, 7.52, 9.95], [8.25, 4.49, 8.63], [3.91, 8.82, 6.9], [10.0, 2.17, 2.97], [9.08, 9.97, 4.45], [9.31, 6.9, 0.07], [2.24, 0.1, 9.25], [5.1, 4.29, 9.82], [8.13, 0.07, 0.72], [4.67, 1.56, 7.48], [1.13, 0.66, 6.17], [5.52, 7.97, 0.11], [2.12, 2.73, 1.01], [9.5, 7.24, 7.16], [3.86, 7.99, 2.84]]}}, "density": {"method": "The volume that VASP's r²SCAN+rVV10 gave after the learned potential's quench.", "known_error": "It was 4% from the measured density (root mean square) in 45 oxide glasses and dense films.", "g_per_cm3": 5.71}, "thermal_conductivity": {"method": "Calculated by the harmonic theory of Allen and Feldman, in r²SCAN+rVV10 without spin, by our plane-wave PAW DFT code. That relaxed the cell's atoms again at its volume, to 0.003 eV/Å, and found its force constants by perturbation theory, at 500 eV and Γ. They were interpolated to 4×4×4 wavevectors, with the long-ranged forces of the Born charges. A mode's diffusivity sums its couplings to the others by the heat flux, and we gave that sum's delta function a Gaussian's standard deviation of 1.2 meV, which is four spacings of the lower half of the modes. The modes have Bose–Einstein statistics, and the structure is frozen at every temperature. Anharmonicity, the long free paths of sound waves, any electrons' heat and a film's interfaces are left out.", "known_error": "It usually reads low, and it failed its check on films. For about 55 bulk oxide glasses at room temperature, it gave a median 0.8 of the measured value, and 0.65 to 1.1 for eight in ten. About a quarter of those were measured as diffusivities, which we multiplied by our own heat capacities. For 19 oxide and nitride films the median was 0.8 too, but that range was 0.5 to 1.6, and it predicted the changes between one laboratory's films no better than assuming none. In–Zn and In–Ga–Zn oxides read 0.45 to 0.75, and no oxide of Hf or Zr could be checked. Other temperatures are nearly unchecked, and the cold values can be much lower still, as Si₃N₄'s was at 100 K.", "at_300_k_w_per_m_k": 0.887, "along_x_y_and_z_at_300_k_w_per_m_k": [0.951, 0.845, 0.865], "by_temperature_w_per_m_k": {"100 K": 0.404, "150 K": 0.586, "200 K": 0.721, "250 K": 0.818, "300 K": 0.887, "400 K": 0.973, "500 K": 1.02, "600 K": 1.05}}, "dielectric_response": {"method": "Perturbation theory in r²SCAN+rVV10 by our DFT code, on a shifted 2×2×2 mesh, with the ions' part from the harmonic modes at Γ. One soft mode can dominate that part in a cell.", "known_error": "These weren't themselves checked against measurements. In 356 oxide cells both constants were a median 2% above those of a method in VASP, whose static constant erred by about 25% against measured oxides. That one was 1.6 to 1.8 times too high for five of nine films with much La or Zr, and only 0.4 to 0.6 of the four highest measured constants, those of Nb₂O₅, SrTa₂O₆, LaLuO₃ and a bismuth borate.", "electronic_dielectric_constant": 4.98, "static_dielectric_constant": 23.5, "mean_born_charges_e": {"Bi": 4.37, "O": -2.61, "Ti": 4.81, "Zr": 5.29}}, "run_times": ["r²SCAN+rVV10 relaxation, perturbation theory with a field and Allen–Feldman sums in our DFT code (96 atoms): 661 s on 16 vCPUs (AMD EPYC)."]}